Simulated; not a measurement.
{"fragment": "CHCHCCH(O)CH2CH2CC", "formula": "C8H7O", "face": "Rh(100)", "about": "Part of a network of reactions for the thermal atomic layer deposition of Rh on itself. The slab was cut from the crystal at rev-vdW-DF2's lattice (a = 3.811 Å), and is 7.6 Å thick, with its lowest 60% of atoms held. In rev-vdW-DF2 its surface energy is 14% above that of the lowest face that was tried, (111). In rev-vdW-DF2's tests of this slab with Cl, CO and an adatom, a finer k-mesh than the energies' moved an energy of adsorption by up to 0.01 eV (0.6%), a wider cell (where the site was the same) by 0.007 eV (0.4%), and more held layers by 0.02 eV (1.1%), where the percentages are of those energies' mean size.", "method": "Plane-wave PAW DFT. rev-vdW-DF2 made the structures and vibrations, from starts that learned potentials proposed, and r²SCAN+rVV10, optB88-vdW and RPBE are single points on those structures. optB88-vdW is close kin to rev-vdW-DF2, so their agreement shows little, and RPBE has no dispersion, so it binds large fragments too weakly. A star marks what is adsorbed. Each fragment is alone in its cell on a clean face, where a film that grows is crowded and rough. Energies are electronic, with no zero-point energy unless they say so. The slab is Rh80, with its lowest 48 atoms held, in a cell of 1.16 nm² by 25 Å, with a dipole correction. Its k-mesh is 2×2 shifted for structures and 3×3 for energies, which are extrapolated from a Gaussian smearing of 0.2 eV. Each energy had a search for lower electronic states. rev-vdW-DF2's also tested for a magnet, and the other methods have spin only where it found one. Free molecules and solids were relaxed in rev-vdW-DF2 too, in cells and meshes of their own, and each method has one cutoff for them and the slab. Atoms count as bonded within 1.22 times the sum of their covalent radii plus 0.1 Å, and hollows of different stacking aren't told apart. Wavenumbers are with the slab held still, so by the reduced mass the stretch of a bond to one of its atoms is too low, by up to about half where that atom is much the lighter.", "search": "The learned potential PET-MAD relaxed 112 starts, which were made by docking it at random sites. It then tried 96 changes to the lowest. Another learned potential relaxed 144 more starts. DFT relaxed 3 of the proposed structures.", "known_errors": ["Against 9 binding energies of H, O and small molecules on Ru, Rh and Ir, derived from measurements, the mean absolute error was 0.33 eV (29% of the mean size) in rev-vdW-DF2, 0.49 (43%) in r²SCAN+rVV10, 0.33 (29%) in optB88-vdW and 0.29 (25%) in RPBE. In rev-vdW-DF2, all of them were too strong. RPBE's error is mostly that of NH₃ and two alkanes, which it binds too weakly or not at all. In rev-vdW-DF2, 7 differences between them of over 0.2 eV (0.61 on average) were 25% off, and 100% had the right sign. So rev-vdW-DF2 missed our pass mark (0.2 eV and 25%, with differences under 50% off and 85% right in sign). Trends between faces are barely tested. No measured case had a halogen, a precursor or a large ligand, or was on Mo or a compound.", "A random 75 early fragments were searched again, about three times as hard and from another seed. In rev-vdW-DF2 that found a state over 0.1 eV lower (3% of a mean formation energy) in 6 of them, by at most 0.8 eV. The larger ones among them had had about 50 to 65 starts on PET-MAD, where later ones have 112."], "first_starts_that_became_something_else_on_PET-MAD": {"CHCHCC(O)CH2CH2CC* + H*": 16, "cyclo[C(CHCH)CH(CH2CH2CC)O]*": 8, "CCHCCH(O)CH2CH2CC* + H*": 6, "cyclo[CCCH2CH2CH(O)CCHCH]*": 3, "others": 21}, "formation_energy_eV": {"reaction": "8 CH4(g) + H2O(g) → CHCHCCH(O)CH2CH2CC* + 13.5 H2(g)", "rev-vdW-DF2": 6.63, "r²SCAN+rVV10": 7.25, "optB88-vdW": 6.75, "RPBE": 10.07, "range": "3.44 eV, 45% of their mean size (0.62 eV without RPBE)", "signs": "agree"}, "in_rev-vdW-DF2": {"bonded": "C to 4 Rh; C to 2 Rh (×3); O to 2 Rh; C to 1 Rh", "bonds_to_the_slab_Å": {"C1–Rh(s)": [1.99, 2.03, 2.28, 2.32], "C2–Rh(s)": [2.08, 2.1], "O11–Rh(s)": [2.08, 2.1], "C12–Rh(s)": [2.02, 2.04], "C13–Rh(s)": [2.4], "C15–Rh(s)": [2.04, 2.05]}, "own_bonds_Å": {"C1–C2": 1.37, "C2–C3": 1.5, "C3–C6": 1.54, "C6–C9": 1.56, "C9–O11": 1.44, "C9–C12": 1.51, "C12–C13": 1.43, "C13–C15": 1.44}, "bader_charge_e": -1.17, "bader_charges_e": {"C1": -0.34, "C2": -0.21, "C3": 0.07, "C6": 0.03, "C9": 0.48, "O11": -0.92, "C12": -0.2, "C13": -0.08, "C15": -0.21}, "work_function_eV": {"clean": 5.37, "with_it": 4.47}, "d_band_centre_of_the_bonded_atoms_when_clean_eV": -1.69, "largest_move_of_a_slab_atom_Å": 0.23, "wavenumbers_cm-1": "131 174 184 222 246 274 334 340 354 378 395 425 430 457 522 530 577 602 632 720 783 833 855 893 907 985 994 1023 1066 1146 1156 1164 1187 1244 1253 1290 1308 1359 1396 1404 1418 2868 2904 2913 2956 2957 2974 2987", "poses_and_their_eV_above_it_on_the_structures_mesh": [["C to 4 Rh; C to 2 Rh (×3); O to 2 Rh; C to 1 Rh", 0.0], ["C to 4 Rh; C to 2 Rh (×3); O to 2 Rh; C to 1 Rh", 0.14]], "structure_Å": "C1 0.00 0.00 1.06; C2 -1.23 -0.04 1.67; C3 -1.72 -0.33 3.05; H4 -1.90 0.63 3.57; H5 -0.91 -0.84 3.60; C6 -3.01 -1.16 3.10; H7 -3.32 -1.28 4.15; H8 -3.81 -0.59 2.59; C9 -2.96 -2.56 2.41; H10 -3.00 -3.36 3.18; O11 -4.15 -2.71 1.61; C12 -1.73 -2.73 1.57; C13 -0.51 -3.29 2.06; H14 -0.57 -3.95 2.94; C15 0.81 -2.88 1.65; H16 1.61 -3.00 2.40; Rh(s) -1.61 -1.36 0.08; Rh(s) -1.62 1.30 0.12; Rh(s) 1.16 -1.44 0.22; Rh(s) 1.15 1.29 0.07; Rh(s) -4.28 -4.14 0.09; Rh(s) -4.30 -1.35 0.04; Rh(s) -1.59 -4.14 0.10; Rh(s) 1.13 -4.11 0.05"}, "run_times": ["a search for a fragment's poses with the learned potential PET-MAD (96 atoms): 726 s on 16 vCPUs (AMD EPYC).", "relaxations with a learned potential, and not DFT (96 atoms): 19 s on one shared H100.", "rev-vdW-DF2 relaxation of a slab, 4 runs (80 to 96 atoms): 67 to 385 s each on 16 vCPUs (AMD EPYC, Intel Xeon).", "rev-vdW-DF2 single point on a slab, with a search for lower electronic states, 3 runs (80 to 96 atoms): 36 to 509 s each on 16 vCPUs (AMD EPYC).", "r²SCAN+rVV10 single point on a slab, with a search for lower electronic states, 2 runs (80 to 96 atoms): 157 to 416 s each on 16 vCPUs (AMD EPYC).", "optB88-vdW single point on a slab, with a search for lower electronic states, 2 runs (80 to 96 atoms): 83 to 129 s each on 16 vCPUs (AMD EPYC, Intel Xeon).", "RPBE single point on a slab, with a search for lower electronic states, 2 runs (80 to 96 atoms): 57 to 153 s each on 16 vCPUs (AMD EPYC, Intel Xeon).", "rev-vdW-DF2 force constants of an adsorbate by finite differences in the DFT code, 3 runs (96 atoms): 759 to 1,939 s each on 16 vCPUs (AMD EPYC, Intel Xeon)."]}